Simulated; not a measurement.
{"formula": "LiTlNiF6", "space_group": "P4_2nm", "property": "orbital make-up of the electronic states", "method": {"name": "r²SCAN+U (U = 2.4 eV on Ni), with Löwdin's projections of the states", "program": "our DFT code", "known_error": "In our tests on eleven compounds of Cr to Ni, VASP's U, which acts on other orbitals than our DFT code's, gave the d states 1 to 9 points more of the valence edge, in one made the lowest empty state another band's, and moved the d states' centre up by up to 0.4 eV and the anion's p down by up to 0.6 in the five where those were compared, while another choice of orbitals often changes a share by 10 to 60% of itself."}, "notes": ["Our DFT code projects the states on free atoms' orbitals, made orthogonal by Löwdin's method, and our own script averages over energy, so counts and shares are approximate.", "A shell's centre is the mean energy of the middle 80% of its filled states, over all its element's atoms, and its marks are the means around their 10% and 90% points. Its count includes its share of the bonds, so a formally empty shell has one too.", "What a shell has below the lowest energy that is counted, as in the 2s bands of N, O and F, is left out, so its count can be short.", "Energies are from the valence-band top, and states are counted down to −12 eV, or −17 for Tl 6s. A shell may have gaps between its marks, so its centre is a mean and needn't be a level. Weight in a distant band can pull a mark far out, and the centre too.", "The U lowers the filled states of the shell that it acts on and raises the empty ones, so these figures depend on its size.", "The shares of the highest filled and the lowest empty state are means over any states that are degenerate with them. Those within 0.3 eV can differ, since a flatter band nearby can outweigh that state.", "The rest of the states lies in shells that aren't named, such as most elements' outer s, or in no orbital, as between the atoms. Most metals' empty p shells aren't projected on, so their neighbours' counts and shares take in part of that weight.", "These states are calculated without spin–orbit coupling, which would split Tl 6p.", "The remaining notes are on the crystal's structure and ground state.", "In our tests on five chlorides and bromides, the gap in r²SCAN with a U was up to 1.5 eV too narrow. We have tested no fluoride, whose gap may be several eV too narrow.", "r²SCAN+U can choose the wrong magnetic order, or give one to a crystal that really has none."], "structure": {"cell": {"a": 4.814, "c": 9.574}, "sites": [["Li", "2a", 0, 0, 0], ["Tl", "2a", 0, 0, 0.3331], ["Ni", "2a", 0, 0, 0.6673], ["F", "4c", 0.1826, 0.1826, 0.8319], ["F", "4c", 0.1991, 0.1991, 0.5119], ["F", "4c", 0.2053, 0.2053, 0.1594]], "relaxed_in": "r²SCAN+U (U = 2.4 eV on Ni)", "starting_structure": "a calculated one from the Alexandria database"}, "values": {"filled_shells": {"Tl 6s": {"electrons_per_atom": 0.6, "centre_eV": -5.56, "lower_mark_eV": -5.9, "upper_mark_eV": -3.3}, "Tl 6p": {"electrons_per_atom": 0.5, "centre_eV": -3.49, "lower_mark_eV": -4.6, "upper_mark_eV": -1.8}, "Ni 3d": {"electrons_per_atom": 8.1, "centre_eV": -1.35, "lower_mark_eV": -4.3, "upper_mark_eV": 0.0}, "F 2p": {"electrons_per_atom": 5.7, "centre_eV": -2.56, "lower_mark_eV": -4.6, "upper_mark_eV": -1.1}}, "shares_within_0.3_eV_of_the_valence_band_top_percent": {"Ni 3d": 68, "F 2p": 30, "the rest": 1}, "shares_within_0.3_eV_of_the_conduction_band_bottom_percent": {"Tl 6s": 44, "F 2p": 24, "Tl 6p": 1, "the rest": 30}, "shares_of_the_highest_filled_state_percent": {"Ni 3d": 76, "F 2p": 24}, "shares_of_the_lowest_empty_state_percent": {"Tl 6s": 43, "F 2p": 21, "the rest": 36}}, "ground_state": {"method": "r²SCAN+U", "program": "our DFT code", "energy_above_hull_meV_per_atom": 27, "magnetic_order": "antiferromagnetic"}, "run_times": {"this_property": ["Our DFT code, r²SCAN+U single point with density of states (36 atoms, 45 k-points, 432-point k-mesh for the density of states, spin-polarised): 7.2 min on 16 vCPUs (Intel Xeon)."]}}